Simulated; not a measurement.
{"formula": "Sb3O4F", "space_group": "P2_1/c", "property": "Seebeck coefficient against doping and temperature", "of": {"carriers": "electrons"}, "method": {"name": "Boltzmann equation at a constant relaxation time, on HSE06's bands with spin–orbit coupling, as our own script fitted them to its levels and r²SCAN's", "program": "The DFT code and BoltzTraP2 26.3.1", "known_error": "In our only tests with gaps over 1 eV in r²SCAN, on three oxides and TiCoSb, whose gaps reach 2.2 eV, it fell short of all 14 measured coefficients, typically by a third. Our checks add no k-points between the lines that a note describes, so a value can occasionally be off by several times what they show, above all where many bands cross near an edge, as in a supercell."}, "notes": ["Each mass is that of one parabolic band with as many electrons and the same conductivity or Seebeck coefficient.", "The values without an axis are for grains of all orientations side by side. In so low a symmetry the axes are the conductivity's principal ones, which are found anew at each doping and temperature.", "While one sign of carrier conducts, the coefficient depends on how the relaxation time changes with energy, and not on its length. The second set of values has scattering in proportion to the density of states, which in doped crystals missed measurements by more, nearly always falling short, and sometimes had the wrong sign.", "Doping only moves the Fermi level in the static crystal's bands, which is crude at 10²¹ per cm³. Phonon drag and polarons are left out, and whether the crystal can be so doped or so heated isn't calculated.", "The remaining notes are on the crystal's structure and ground state.", "The gap in r²SCAN is typically 20 to 30% too narrow, by our tests."], "caution": "Some of these results are doubtful; see the notes after them.", "structure": {"cell": {"a": 5.657, "b": 4.788, "c": 20.553, "beta": 94.27}, "sites": [["Sb", "4e", 0.1825, 0.0715, 0.0811], ["Sb", "4e", 0.2092, 0.0587, 0.7348], ["Sb", "4e", 0.3102, 0.5186, 0.9282], ["O", "4e", 0.1045, 0.1231, 0.6423], ["O", "4e", 0.0937, 0.6689, 0.7301], ["O", "4e", 0.1173, 0.6968, 0.4689], ["O", "4e", 0.3775, 0.1685, 0.5297], ["F", "4e", 0.3972, 0.6819, 0.3613]], "relaxed_in": "r²SCAN", "starting_structure": "a calculated one from the Materials Cloud three-dimensional crystals database, as copied in the data set Massive Atomic Diversity"}, "values": {"net_doping_per_cm3": [1e+18, 1e+19, 1e+20, 1e+21], "seebeck_coefficient_microvolt_per_K": {"300 K": [-593, -395, -198, -54], "600 K": [-664, -466, -269, -106], "900 K": [-718, -520, -323, -148]}, "seebeck_coefficient_with_scattering_by_density_of_states_microvolt_per_K": {"300 K": [-583, -385, -189, 3], "600 K": [-633, -434, -235, -35], "900 K": [-665, -466, -267, -74]}, "seebeck_coefficient_by_axis_microvolt_per_K": {"best conducting": {"300 K": [-593, -395, -196, -50], "600 K": [-660, -461, -264, -98], "900 K": [-709, -511, -314, -136]}, "second": {"300 K": [-595, -396, -200, -54], "600 K": [-668, -470, -273, -110], "900 K": [-724, -526, -329, -155]}, "third": {"300 K": [-582, -385, -195, -82], "600 K": [-682, -484, -291, -139], "900 K": [-750, -551, -356, -178]}}, "conductivity_over_relaxation_time_1e18_per_ohm_m_s": {"300 K": [0.016, 0.16, 1.6, 16], "600 K": [0.016, 0.16, 1.6, 15], "900 K": [0.015, 0.15, 1.5, 13]}, "conductivity_over_relaxation_time_by_axis_1e18_per_ohm_m_s": {"best conducting": {"300 K": [0.025, 0.25, 2.5, 24], "600 K": [0.025, 0.25, 2.5, 21], "900 K": [0.022, 0.22, 2.2, 19]}, "second": {"300 K": [0.02, 0.2, 2.1, 22], "600 K": [0.021, 0.21, 2.1, 20], "900 K": [0.02, 0.2, 2.0, 18]}, "third": {"300 K": [0.0026, 0.026, 0.25, 3.1], "600 K": [0.0026, 0.026, 0.27, 3.0], "900 K": [0.0028, 0.028, 0.28, 2.9]}}, "fermi_level_above_the_conduction_band_bottom_eV": {"300 K": [-0.12, -0.06, 0.01, 0.19], "600 K": [-0.28, -0.16, -0.04, 0.16], "900 K": [-0.47, -0.29, -0.1, 0.13]}, "conductivity_mass_in_electron_masses": {"300 K": [1.8, 1.8, 1.7, 1.8], "600 K": [1.8, 1.8, 1.8, 1.9], "900 K": [1.9, 1.9, 1.9, 2.1]}, "seebeck_mass_in_electron_masses": {"300 K": [2.2, 2.2, 2.0, 1.8], "600 K": [1.9, 1.9, 1.8, 1.9], "900 K": [1.9, 1.9, 1.9, 2.0]}, "highest_power_factor_over_relaxation_time_1e10_W_per_m_K2_s": {"300 K": 6.6, "600 K": 17, "900 K": 29}, "doping_at_that_power_factor_per_cm3": {"300 K": 2e+20, "600 K": 1e+21, "900 K": 1e+21}, "seebeck_coefficient_at_that_power_factor_microvolt_per_K": {"300 K": -162, "600 K": -106, "900 K": -148}, "gap_of_these_bands_eV": 3.96}, "ground_state": {"method": "r²SCAN", "program": "dft", "energy_above_hull_meV_per_atom": 0, "magnetic_order": "none"}, "notes_on_the_results": {"notes": ["The bands are r²SCAN's, corrected by a fit to HSE06's own levels at 36 k-points. Near the edges the fit misses a point that is left out of it by about 2 meV, on average.", "The bands have a gap of 3.96 eV, against a gap of 3.30 eV in r²SCAN with spin–orbit coupling.", "The sums count the calculated bands' states within 1.2 eV of the band edges, with BoltzTraP2's limit on the Fermi function's argument (fd._FD_XMAX) set to 60. For the second set, our script finds the mean squared velocity at each energy in bins of 0.005 meV, on up to eight randomly shifted k-meshes.", "BoltzTraP2 interpolated the bands from 894 k-points that symmetry leaves distinct, and misses further points near the edges by about 1 meV. The crystal's lattice planes lie up to 20.5 Å apart, so each k-point near a band edge was put on a line of 16 across the zone, at right angles to those planes. As a check, the sums were repeated with lines of half as many, and with a Fourier series that is smoother from one line to the next, each time with other random shifts. That changes the given tables of Seebeck coefficients and conductivities by 3% or less, with a coefficient's size taken as at least 86 μV/K and at most 500.", "The highest power factor is sought among the dopings of 10¹⁷ to 10²¹ per cm³ that give the coefficient the carriers' own sign, and leave the Fermi level within 0.5 eV of the gap. At 600 and 900 K it is still rising at one of those limits."]}, "run_times": {"this_property": ["r²SCAN+SOC single point with band energies, 6 runs (32 atoms, 16 k-points): from 22 s (bands at 17 k-points) to 1.9 min (bands at 33 k-points) on 16 vCPUs, summing to 5.5 min.", "Gaussian-process model of a hybrid's correction to the bands, 3 runs: 1 to 3 s each on 4 vCPUs (Intel Xeon), summing to 7 s.", "HSE06+SOC single point with band energies, 5 runs (32 atoms, 12 k-points, bands at 6 k-points, light settings): 4.8 to 19 min each on 8 vCPUs, summing to 55 min.", "r²SCAN+SOC single point with band energies, 16 runs (32 atoms, 16 k-points): from 67 s (bands at 50 k-points) to 6.0 min (bands at 49 k-points) on 16 vCPUs (Intel Xeon), summing to 49 min.", "BoltzTraP2, band interpolation and Boltzmann transport, 3 runs (32 atoms, 19 bands): from 19 s (454 irreducible k-points) to 68 s (894 irreducible k-points) on 4 vCPUs (Intel Xeon), summing to 2.5 min.", "Together these used 22 vCPU-hours."]}}